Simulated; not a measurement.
{"property": "adsorption energy", "adsorbate": "NF3", "adsorbate_name": "nitrogen trifluoride", "adsorbate_formula": "F3N", "surface": "a free sheet of graphene", "series": ["Adsorption of fluorinating gases on a free sheet of graphene, changing the gas", "Adsorption of the compounds MF3 on a free sheet of graphene, changing the central atom M", "Adsorption of NF3 on layered materials, changing the material"], "definition": "The energy of the slab with one adsorbate, less those of the relaxed clean slab and the free adsorbate, so that a negative one means binding. It has no zero-point, thermal or spin–orbit term.", "method": "Plane-wave PAW DFT, with a dipole correction and Gaussian smearing of 0.2 eV, extrapolated to none. r²SCAN+rVV10 relaxed the slabs at a cutoff of 570 eV with a shifted 3×3 mesh. rev-vdW-DF2 and RPBE-D3 are self-consistent single points on those structures, at 510 eV. D3 is the dftd3 library's, with zero damping for RPBE. The free adsorbate is in a box, at Γ with 0.01 eV of smearing. The DFT code's cutoffs are the middle of a smooth edge, and its single points have its search for lower electronic states. The slab's runs have no spin.", "slab": "The sheet has the bulk crystal's lattice, and one atom is held so that it can't drift. Its cell has 50 C, and one adsorbate on one side, which is 0.77 per nm².", "search": "The learned potential PET-MAD with D3 and another learned potential proposed poses from 208 starts and 48 further moves. DFT took a few steps in 10 trials, and went on to relax 3. The search was for the whole molecule, and didn't look for its reactions, whose products may lie much lower. Starts were put in contact, so a barrier may lie between the gas and a structure here.", "known_errors": "Against 9 measured energies of hydrocarbons, N₂ and CO on graphite or graphene, r²SCAN+rVV10 passed our check. It missed them by 0.01 eV on average (3% of their mean), and changes between like cases by 0.02 eV (7%). The other methods' errors in the energies were 6% in rev-vdW-DF2 and 6% in RPBE-D3. None of those adsorbates had F, so this case counts as unchecked. In 76 adsorptions of molecules on silicon and, less often, its oxide and nitride, mostly weak ones, the mean differences from our values corrected to CCSD(T) were 8% (0.05 eV) for r²SCAN+rVV10, 10% for rev-vdW-DF2, 12% for ωB97M-V, 15% for RPBE-D3 and 17% for HSE06-D3. In 70 random cases, two searches that were at least as thorough as this one differed by over 0.05 eV in five (by up to 1.2 eV, or about 50%), and in a sixth only one of them found a minimum with the molecule whole. So a lower structure is missed in a few per cent or more. In 25 cases, 1.3 to 2 times the area moved the energy by 0.02 eV on average (1%), and 0.19 at most. In 27 cases on nine crystalline faces, a slab half as thick again moved it by 0.01 eV on average (1%) and 0.08 at most, but on rutile TiO₂(110) the thickness moved it by up to 0.3 eV (12%).", "adsorption_energy_eV": {"r²SCAN+rVV10": -0.21, "rev-vdW-DF2": -0.16, "RPBE-D3": -0.1}, "agreement": "The 3 functionals agree on the sign. They span 0.11 eV, or 52% of r²SCAN+rVV10's value.", "in_r²SCAN+rVV10": {"geometry": {"about": "A bond here is a distance within 0.4 Å of the sum of two covalent radii, or 0.3 Å with H.", "binding": "No atom of it is within bonding distance of the surface, and it has no ordinary hydrogen bond.", "pair_that_comes_nearest_to_a_bond_ang": {"adsorbate F to surface C": 3.28}, "height_of_its_lowest_F_over_the_outermost_C_ang": 3.01, "its_most_changed_bonds_free_and_adsorbed_ang": {"F–N": [[1.381, 1.383], [1.381, 1.383], [1.381, 1.383]]}, "largest_move_in_the_slab_but_for_H_ang": {"C": 0.06}, "shortest_distance_to_its_periodic_images_ang": 10.13}, "parts_of_the_energy_eV": {"straining_the_slab": 0.0, "straining_the_adsorbate": 0.0, "joining_the_two_in_those_shapes": -0.21}, "rVV10's_term_within_the_whole_eV": -0.14, "bader_charges_e": {"net_on_the_adsorbate's_atoms": -0.01}, "dipole_of_the_free_adsorbate_debye": 0.22, "work_function_clean_and_covered_eV": [4.27, 4.2], "vibrations": {"about": "Harmonic and unscaled. The slab is fixed. Modes against the surface are rough, and those under 100 cm⁻¹ aren't listed.", "free_per_cm": [1048, 856, 853, 647, 484, 484], "adsorbed_per_cm": [1041, 840, 840, 643, 481, 481], "change_of_zero_point_energy_on_adsorption_eV": 0.01}, "structure": {"about": "In Å, from the slab's nearest atom, with z along the outward normal.", "cell_ang": [[12.274, 0.0, 0.0], [-6.137, 10.629, 0.0], [0.0, 0.0, 17.0]], "adsorbate": ["N 0.02 0.02 3.66", "F 0.02 -1.22 3.05", "F -1.05 0.64 3.04", "F 1.10 0.64 3.04"], "nearest_atoms_of_the_slab": ["C 0.00 0.00 0.00", "C 0.00 1.42 0.00", "C 1.23 -0.71 0.00", "C -1.23 -0.71 0.01", "C 1.23 2.13 0.01", "C -1.23 2.13 0.02", "C 2.45 0.00 0.01", "C 1.23 -2.13 0.02", "C -2.45 0.00 0.02", "C -1.23 -2.13 0.02", "C 2.45 1.42 0.02", "C -2.45 1.42 0.02", "C 0.00 -2.83 0.02"]}}, "orbital_levels_from_the_vacuum_eV": {"about": "An empty level within 1.2 eV of the vacuum is left out.", "r²SCAN+rVV10": {"free_adsorbate": {"highest_filled": -9.03}}}, "runs_below": "They are those on the slab with its adsorbate, and any that ran out of memory. The references' had like inputs, and are left out with their warnings. The first steps were stopped after six on purpose, which the DFT code can call a failure.", "run_times": ["relaxations with a learned potential, and not DFT (54 atoms): 8 s on one shared H100.", "search for poses with the learned potential PET-MAD-S 1.6.0 and D3 (54 atoms): 448 s on 16 vCPUs (Intel Xeon).", "r²SCAN+rVV10 first steps from several poses in the DFT code, 3 runs (54 atoms): 388 to 781 s each on 8 vCPUs (Intel Xeon).", "r²SCAN+rVV10 relaxation, 2 runs (54 atoms): 218 to 444 s each on 8 vCPUs (AMD EPYC).", "r²SCAN+rVV10 forces at displaced structures, for vibrations, in the DFT code (54 atoms): 650 s on 8 vCPUs (AMD EPYC).", "r²SCAN+rVV10 single point, 2 runs (54 atoms): 40 to 219 s each on 8 vCPUs (AMD EPYC, Intel Xeon).", "rev-vdW-DF2 and RPBE single points (54 atoms): 37 s on 8 vCPUs (AMD EPYC)."]}